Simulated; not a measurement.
{"formula": "Ba2Ca(BO3)2", "space_group": "C2/m", "property": "point defect", "of": {"defect": "N on O's site", "site": ["O", "8j", 0.0176, 0.2805, 0.2733]}, "method": {"name": "HSE06 supercell at one k-point, with the atoms held where r²SCAN left them after a search in PBEsol, and corrected for its size", "program": "VASP 6.6.1, with our DFT code for the band gap and the permittivities, and pydefect 0.10.1 for the correction", "known_error": "Only two deep acceptors' levels were checked, which were 0.06 and 0.13 eV deeper than measured."}, "notes": ["Charges from +1 to −1 were calculated, in a supercell of 66 atoms whose images lie 9.7 Å apart. There, at one mean-value k-point, away from Γ, VASP relaxed twelve defect structures with PBEsol, and then, with r²SCAN, the best at each charge that the defect held. A relaxation stops, often at its first step in the second functional, once it is predicted to gain under 4 meV more in the first or 8 meV in the second, and that gain is counted. One that runs out of steps may have up to 50 meV left. The size correction (after Kumagai and Oba) uses a static permittivity of 10.9 to 13.0 by axis. Of two sites it is on the one that is lowest at a charge of −1, by 0.01 eV in PBEsol. Its other charges were started only there, and on another site its levels may differ.", "Each charge's spin was chosen at a k-point that splits degenerate levels, and in PBEsol unless another came close there, so a higher one may be the true one. Only the nearest neighbours are listed, so longer bonds may be left out.", "The remaining notes are on the crystal's structure and ground state.", "The gap in r²SCAN is typically 20 to 30% too narrow, by our tests."], "caution": "Some of these results are doubtful; see the notes after them.", "values": {"host_band_gap_eV": 5.9, "stable_charges": [1, 0, -1], "transition_levels": [{"charges": "+1/0", "above_valence_band_eV": 0.84, "below_conduction_band_eV": 5.06}, {"charges": "0/-1", "above_valence_band_eV": 2.81, "below_conduction_band_eV": 3.08}]}, "structure": {"cell": {"a": 9.674, "b": 5.446, "c": 6.64, "beta": 119.52}, "sites": [["Ba", "4i", 0.2115, 0, 0.6843], ["Ca", "2a", 0, 0, 0], ["B", "4i", 0.4371, 0, 0.2449], ["O", "4i", 0.2771, 0, 0.1763], ["O", "8j", 0.0176, 0.2805, 0.2733]], "relaxed_in": "r²SCAN", "starting_structure": "a measured one from the Crystallography Open Database"}, "ground_state": {"method": "r²SCAN", "program": "our DFT code", "energy_above_hull_meV_per_atom": 0, "magnetic_order": "none"}, "notes_on_the_results": {"notes": ["VASP then ran HSE06 on three of the defect's structures and on the perfect cell, with the atoms held. Those are the states that were stable in r²SCAN or might become so, and the hybrid hasn't tested any other charge. The valence-band top is the perfect cell's highest level, moved by r²SCAN's step from its k-point to the true top, and the gap of 5.9 eV is HSE06's by our DFT code.", "As the Fermi level rises through the gap, the defect's charge goes from +1 to 0, then −1. (+1/0) lies 0.84 eV above the valence-band top and 5.06 eV below the conduction-band bottom. (0/−1) lies 2.81 eV above the valence-band top and 3.08 eV below the conduction-band bottom.", "Counting from the valence-band top, the study from r²SCAN's energies, in the same gap, has (+1/0) at 0.92 eV; (0/−1) at 2.85 eV.", "At a charge of −1, it has 1 B at 1.41 Å, where O had 1 B at 1.39 Å. At a charge of 0, with one unpaired electron and 77% of the atoms' spin on one N, it has 1 B at 1.43 Å, where O had 1 B at 1.39 Å. At a charge of +1, with two unpaired electrons and 74% of the atoms' spin on one N, it has 1 B at 1.48 Å, where O had 1 B at 1.39 Å.", "At a charge of +1, HSE06 leaves a force of 0.7 eV/Å, net of any in the perfect cell, on an atom, so that state might gain up to some tenths of an eV by relaxing.", "HSE06 often makes so wide a gap too narrow, by a few tenths of an eV or, in the widest, by over 2 eV, so levels may lie further from one edge or both than is given, and one just inside the true gap may be missed."]}, "run_times": {"this_property": ["Our DFT code, r²SCAN single point (11 atoms, 60 k-points): 13 s on 4 vCPUs (AMD EPYC).", "Our DFT code, HSE06 single point (11 atoms, 36 k-points): 19 s on 16 vCPUs (AMD EPYC).", "Our DFT code, r²SCAN single point with band energies (11 atoms, 135 k-points, bands at 4 k-points): 17 s on 4 vCPUs (AMD EPYC).", "Our DFT code, r²SCAN DFPT Γ-point phonons, permittivity and Born charges with their ground state (11 atoms, 60 k-points, further k-points of its own for the field's response): 18 s on 16 vCPUs (AMD EPYC).", "pydefect, finite-size charge corrections, 13 runs: 2 to 4 s each on 4 vCPUs, summing to 30 s.", "Its runs, timed or not, include those on the perfect crystal, and the semilocal search for the defect's structures."]}}